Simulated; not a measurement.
{"formula": "BiTiBO5", "space_group": "C2/c", "property": "elastic stiffness", "method": {"name": "r²SCAN, from the stresses under small strains with the atoms relaxed, at 0 K", "program": "dft", "known_error": "In our tests of r²SCAN on semiconductors and insulators without moments, the bulk modulus was typically 6% from the measured one (167 crystals), and the shear modulus 4%, mostly too high (57)."}, "notes": ["The values leave out spin–orbit coupling."], "caution": "Some of these results are doubtful; see the notes after them.", "structure": {"cell": {"a": 6.373, "b": 8.538, "c": 6.892, "beta": 112.89}, "sites": [["Bi", "4e", 0, 0.3402, 0.25], ["Ti", "4a", 0, 0, 0], ["B", "4e", 0, 0.6821, 0.25], ["O", "4e", 0, 0.0747, 0.25], ["O", "8f", 0.0947, 0.2174, 0.6239], ["O", "8f", 0.1766, 0.4235, 0.903]], "relaxed_in": "r²SCAN", "starting_structure": "a calculated one from the Alexandria database"}, "values": {"bulk_modulus_GPa": null, "shear_modulus_GPa": null, "young_modulus_GPa": null, "poisson_ratio": null, "elastically_stable": null, "elastic_constants_GPa": null, "density_g_per_cm3": 6.68}, "ground_state": {"method": "r²SCAN", "program": "dft", "energy_above_hull_meV_per_atom": 92, "magnetic_order": "none"}, "notes_on_the_results": {"notes": ["A strain of about 1% moves atoms by up to 0.35 Å, and that cell ends about 4 meV per atom below the relaxed crystal. So the crystal is unstable, or only a small barrier keeps it from a lower structure, and there are no reliable elastic constants. Atoms of the site Bi move furthest, one of them roughly along [10−1], under the strain ε₅ = +1.5%, ε₆ = −1.5% (x along a and y in the plane of a and b).", "A linear fit to the stresses all the same gives, in GPa, C₁₁ = 283, C₁₂ = 106, C₁₃ = 91.7, C₂₂ = 397, C₂₃ = 120, C₃₃ = 289, C₄₄ = 54.0, C₅₅ = 93.8, C₆₆ = 0.8, C₁₅ = 47.5, C₂₅ = 9.5, C₃₅ = −12.3, C₄₆ = 59.5 (atoms relaxed under strains of about 1%, x along a and y in the plane of a and b). By those the crystal would be mechanically unstable, but such a fit can't show that it is. These numbers may be far off, and don't count as results.", "That fit includes the lower structure's stress, so its numbers aren't this crystal's.", "The remaining notes are on the crystal's structure and ground state.", "Without spin–orbit coupling, a wide gap in r²SCAN of an oxide of Bi is typically within about 10% of the measured edge of absorption."]}, "run_times": {"this_property": ["r²SCAN relaxation in a fixed cell for the elastic constants, 8 runs (16 atoms, 120 k-points): from 6 s (5 steps) to 40 s (10 steps) on 16 vCPUs, summing to 2.5 min."]}}